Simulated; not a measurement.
{"formula": "RhAs2", "space_group": "P2_1/c", "property": "effective masses", "method": {"name": "r²SCAN without spin–orbit coupling or phonons, as the bare bands' conductivity masses, averaged over each edge's carriers at 300 K", "program": "Our DFT code and BoltzTraP2 26.3.1", "known_error": "We have no test on the edges of a gap that may lie between d levels, whose masses depend strongly on the functional."}, "notes": ["A carrier's mass is the harmonic mean over directions.", "The distance to the next band is the least at one k-point, among the states within 0.1 eV of the edge.", "Coordinates of k are in the reciprocal axes of the conventional cell."], "caution": "Some of these results are doubtful; see the notes after them.", "structure": {"cell": {"a": 6.092, "b": 6.105, "c": 6.178, "beta": 114.18}, "sites": [["Rh", "4e", 0.2277, 0.0009, 0.2114], ["As", "4e", 0.1615, 0.1291, 0.8182], ["As", "4e", 0.3434, 0.6274, 0.1311]], "relaxed_in": "r²SCAN", "starting_structure": "a calculated one from the Materials Project"}, "values": {"electron_mass_mₑ": 0.39, "electron_masses_by_direction_mₑ": {"along b": 0.29, "at 28° from c": 0.31, "at 28° from the normal to the bc plane": 0.98}, "electron_density_of_states_mass_mₑ": 1.4, "effective_density_of_conduction_states_at_300_K_per_cm3": 4.1e+19, "conduction_bottom_at": "zone-boundary point k = (0.5, 0.5, −0.5)", "distance_to_the_next_conduction_band_eV": 0.0, "hole_mass_mₑ": 0.47, "hole_masses_by_direction_mₑ": {"at 2° from the normal to the bc plane": 0.24, "at 2° from c": 0.86, "along b": 0.98}, "hole_density_of_states_mass_mₑ": 0.72, "effective_density_of_valence_states_at_300_K_per_cm3": 1.5e+19, "valence_top_at": "zone-boundary point k = (0.5, 0, 0)", "distance_to_the_next_valence_band_eV": 0.02}, "ground_state": {"method": "r²SCAN", "program": "our DFT code", "energy_above_hull_meV_per_atom": 0, "magnetic_order": "none"}, "notes_on_the_results": {"notes": ["Two bands meet at the conduction bottom.", "HSE06 puts the conduction bottom near k = (0.18, 0.44, 0.28), so the electrons' masses may differ from these.", "A check of the slopes at some points suggests that the interpolation makes the electrons about 9% too light.", "The remaining notes are on the crystal's structure and ground state.", "An estimate puts this formula's other structure higher. It rests on a stored DFT result in ABINIT's r²SCAN, shifted by a fit to the scale of our DFT code's r²SCAN. Only the shift depends on a structure that a learned potential relaxed.", "In r²SCAN, a gap as narrow as this crystal's is often half the real one, or less."]}, "run_times": {"this_property": ["Our DFT code, r²SCAN single point with band energies, 6 runs (12 atoms, 5×5×5 k-mesh): from 11 s (bands at 75 k-points) to 40 s (bands at 277 k-points) on 16 vCPUs, summing to 2.2 min.", "Our DFT code, r²SCAN single point with band energies (12 atoms, 5×5×5 k-mesh, bands at 1 k-point): 16 s on 4 vCPUs (AMD EPYC).", "BoltzTraP2, band interpolation and Boltzmann transport (12 atoms, 4 bands, 623 irreducible k-points): 35 s on 4 vCPUs (AMD EPYC).", "Together these used 38 vCPU-minutes."]}}